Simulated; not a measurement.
{"formula": "CaRh2O6", "space_group": "P-31m", "property": "Bader charges", "method": {"name": "r²SCAN, with Bader's analysis of the density", "program": "our DFT code", "known_error": "In our tests on over 100 crystals, our DFT code's and VASP's mean charges of an element differed by 0.01 e in the median, and by about 0.3 e at most, in perchlorates, where our DFT code's match a calculation with all the electrons."}, "notes": ["A Bader charge is not an oxidation state: in a salt it's usually smaller, and in an alloy it also counts how the atoms share the space.", "Our own script averages the atoms' charges, and gives any maximum of the density on a bond between two like atoms of a non-metal or metalloid to those atoms.", "The remaining notes are on the crystal's structure and ground state.", "r²SCAN can choose the wrong magnetic order, or give one to a crystal that really has none."], "caution": "The crystal's structure or ground state is in some doubt; see the notes after the results.", "values": {"mean_charges_e": {"Ca": 1.67, "Rh": 1.83, "O": -0.89}, "mean_basin_volumes_Å3": {"Ca": 12.3, "Rh": 10.3, "O": 13.5}}, "structure": {"cell": {"a": 5.138, "c": 4.976}, "sites": [["Ca", "1a", 0, 0, 0], ["Rh", "2d", "1/3", "2/3", 0.5], ["O", "6k", 0.3665, 0, 0.288]], "relaxed_in": "r²SCAN", "starting_structure": "a calculated one from the Alexandria database"}, "ground_state": {"method": "r²SCAN", "program": "our DFT code", "energy_above_hull_meV_per_atom": 68, "magnetic_order": "antiferromagnetic"}, "notes_on_the_results": {"notes": ["The remaining notes are on the crystal's structure and ground state.", "In its magnetic order, a distortion strains the crystal by up to 1.2% and shifts atoms by up to 0.03 Å, which is averaged out in the structure that is given.", "Without a U, the gap in r²SCAN of a compound with moments on an open d shell can be several times too narrow.", "The ground state leaves out spin–orbit coupling, which is strong on Rh, and can change or remove the moments, and with them the order and any gap."]}, "run_times": {"this_property": ["Our DFT code, r²SCAN single point with Bader charges (18 atoms, 160 k-points, spin-polarised): 21 s on 16 vCPUs (AMD EPYC)."]}}